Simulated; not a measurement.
{"step": "CH3O* → HCHO* + H*", "face": "RuAl(100)", "about": "Part of a network of reactions for the thermal atomic layer deposition of RuAl on itself. The slab was cut from the crystal at rev-vdW-DF2's lattice (a = 2.993 Å), and is 8.8 Å thick, with its lowest 57% of atoms held and Al outermost. In rev-vdW-DF2 it had the lowest surface energy of 8 endings of 5 low-index faces that aren't polar, each in its smallest cell, at chemical potentials midway between those of the film's equilibria with its two neighbouring solids. In rev-vdW-DF2's tests of this slab with Cl, CO and an adatom, a finer k-mesh than the energies' moved an energy of adsorption by up to 0.02 eV (0.9%), a wider cell (where the site was the same) by 0.02 eV (0.9%), and more held layers by 0.02 eV (1.2%), where the percentages are of those energies' mean size.", "method": "Plane-wave PAW DFT in our DFT code. rev-vdW-DF2 made the structures and vibrations, from starts that learned potentials proposed, and r²SCAN+rVV10, optB88-vdW and RPBE are single points on those structures. optB88-vdW is close kin to rev-vdW-DF2, so their agreement shows little, and RPBE has no dispersion, so it binds large fragments too weakly. A star marks what is adsorbed. Each fragment is alone in its cell on a clean face, where a film that grows is crowded and rough. Energies are electronic, with no zero-point energy unless they say so. The slab is Al48Ru36, with its lowest 48 atoms held, in a cell of 1.07 nm² by 25 Å, with a dipole correction. Its k-mesh is 2×2 shifted for structures and 3×3 for energies, which are extrapolated from a Gaussian smearing of 0.2 eV. Each energy had a search for lower electronic states. rev-vdW-DF2's also tested for a magnet, and the other methods have spin only where it found one. Wavenumbers are with the slab held still, so by the reduced mass the stretch of a bond to one of its atoms is too low, by up to about half where that atom is much the lighter. Reactants and products are each at their lowest found, and apart, from runs that aren't among those timed here. Atoms count as bonded within 1.22 times the sum of their covalent radii plus 0.1 Å, and hollows of different stacking aren't told apart.", "search": "The learned potential PET-MAD began 18 scans and 40 guesses with the bonds half made, and refined the lowest, which it also tried at 24 other places. Another learned potential climbed from 32 copies of the lowest tops. DFT tried 3 of the lowest paths, and a lower one may exist. Moves between sites and conformers are taken to be faster than the step. One calculator jumped between all these structures, which is the likely cause of any warning on its trajectory's energy.", "known_errors": ["Against 15 barriers of small molecules on Ru, Rh, Ir and NiAl, derived from measurements (three are those of functionals that match molecular beams, one of them RPBE), the mean absolute error was 0.41 eV (46% of the mean size) in rev-vdW-DF2, 0.50 (55%) in r²SCAN+rVV10, 0.35 (39%) in optB88-vdW and 0.16 (18%) in RPBE. On average rev-vdW-DF2 put the 7 from the gas 0.56 eV (77%) too low, the 5 splittings on the surface 0.29 eV (31%) too low and the 3 recombinations 0.28 eV (22%) too high. In rev-vdW-DF2, 29 differences between them of over 0.2 eV (0.87 on average) were 58% off, and 86% had the right sign. So rev-vdW-DF2 missed our pass mark (0.2 eV and 25%, with differences under 50% off and 85% right in sign). RPBE met it. Trends between faces are barely tested. No measured case had a halogen, a precursor or a large ligand, or was on Mo or a silicide.", "A random 162 steps were searched again on PET-MAD alone, about three times as hard and from another seed. In rev-vdW-DF2 its top was over 0.1 eV lower (about 14% of a typical barrier) in 24, and that much higher in 11. Only 10 of the lower ones were converged saddles that lead to the products, and those were at most 0.5 eV lower.", "As a test of the program alone, VASP made r²SCAN+rVV10 single points on the same structures for 1099 steps of smaller fragments without spin. Its barriers differed from our DFT code's by a mean 0.004 eV (0.6% of their mean size), and by at most 0.03."], "outcome": "The top is a saddle that was converged on DFT's forces, with a negative curvature along its mode. DFT relaxations from its two sides gave the structures before and after it. Those could stop at 0.05 eV/Å, so either may be a shelf and no true minimum.", "top_above_the_reactants_eV": {"rev-vdW-DF2": 1.46, "r²SCAN+rVV10": 1.57, "optB88-vdW": 1.42, "RPBE": 1.39, "range": "0.18 eV, 12% of their mean size (0.15 eV without RPBE)"}, "reaction_energy_eV": {"rev-vdW-DF2": 0.6, "r²SCAN+rVV10": 0.86, "optB88-vdW": 0.49, "RPBE": 0.54, "range": "0.37 eV, 59% of their mean size (0.37 eV without RPBE)", "signs": "agree"}, "rates": {"about": "By transition-state theory, at kT/h over the highest in free energy of the top and the two sides, with no tunnelling, diffusion or count of equivalent paths. Where two fragments meet, a constant is per site, and is to be multiplied by both coverages. The adsorbate's atoms vibrate harmonically on a rigid slab, with imaginary modes and those under 50 cm⁻¹ raised to that, which understates the entropy of what is loosely bound.", "°C": [200, 300, 400], "forward": {"rev-vdW-DF2_zero_point_change_to_the_top_eV": -0.19, "rev-vdW-DF2_prefactor_over_the_top_at_300_°C_per_s": "5.6e+12", "log10_rate_constant_per_s": {"rev-vdW-DF2": [-0.9, 1.5, 3.3], "r²SCAN+rVV10": [-2.1, 0.6, 2.4], "optB88-vdW": [-0.4, 1.9, 3.6], "RPBE": [-0.2, 2.1, 3.8], "range": [1.9, 1.5, 1.4], "range_without_RPBE": [1.7, 1.3, 1.2]}}, "backward": {"rev-vdW-DF2_zero_point_change_to_the_top_eV": -0.03, "rev-vdW-DF2_prefactor_over_the_top_at_300_°C_per_s": "1.2e+13", "log10_rate_constant_per_s": {"rev-vdW-DF2": [4.1, 5.7, 6.9], "r²SCAN+rVV10": [5.8, 7.1, 8.0], "optB88-vdW": [3.5, 5.2, 6.5], "RPBE": [4.3, 5.9, 7.0], "range": [2.3, 1.9, 1.5], "range_without_RPBE": [2.3, 1.9, 1.5]}}}, "in_rev-vdW-DF2": {"apart": {"CH3O*": "O to 2 Al", "HCHO*": "C to 1 Al; O to 1 Al", "H*": "H to 1 Al"}, "along_the_path": {"before": {"eV_against_the_top_on_the_structures_mesh": -1.44, "parting_C1–H2_Å": 1.12, "bonded": "O to 1 Al"}, "top": {"eV_against_the_top_on_the_structures_mesh": 0.0, "parting_C1–H2_Å": 3.03, "bonded": "H to 1 Al; O to 1 Al"}, "after": {"eV_against_the_top_on_the_structures_mesh": -0.69, "parting_C1–H2_Å": 3.68, "bonded": "C to 1 Al; H to 1 Al; O to 1 Al"}}, "at_the_top": {"bonds_to_the_slab_Å": {"H2–Al(s)": [1.63], "O5–Al(s)": [1.88]}, "own_bonds_Å": {"C1–H3": 1.1, "C1–H4": 1.1, "C1–O5": 1.28}, "bader_charge_e": -1.35, "bader_charges_e": {"C1": 0.63, "H2": -0.75, "H3": 0.04, "H4": 0.04, "O5": -1.31}, "work_function_eV": {"clean": 3.36, "with_it": 3.79}, "moment_of_the_cell_μB": 0.63, "largest_move_of_a_slab_atom_Å": 0.28, "wavenumbers_cm-1": "114i 97 163 174 302 359 501 524 755 1175 1287 1476 1662 2954 3067", "structure_Å": "C1 0.00 0.00 2.63; H2 2.48 1.58 1.91; H3 -0.53 -0.21 3.56; H4 0.19 1.04 2.32; O5 0.55 -0.98 2.01; Al(s) 2.53 1.58 0.28; Al(s) 0.87 -0.93 0.16"}}, "notes": ["The top's structure and vibrations were found without spin. Its single point has spin, which lowers it by 0.04 eV in rev-vdW-DF2."], "doubts": ["Some of these results are doubtful; see the notes after them."], "notes_on_the_results": {"doubts": ["The top has a force of 0.50 eV/Å in the run that gave its energy."]}, "run_times": ["a search for a fragment's poses with the learned potential PET-MAD (89 atoms): 125 s on 16 vCPUs (AMD EPYC).", "a search for a step's saddles with the learned potential PET-MAD (89 atoms): 1,048 s on 16 vCPUs (AMD EPYC).", "rev-vdW-DF2 search for a saddle and its ends in our DFT code, with the learned potential PET-MAD choosing the steps, 2 runs (89 atoms): 580 to 760 s each on 16 vCPUs (AMD EPYC).", "rev-vdW-DF2 relaxation of a slab in our DFT code (84 atoms): 28 s on 16 vCPUs (AMD EPYC).", "rev-vdW-DF2 single point on a slab in our DFT code, with a search for lower electronic states, 3 runs (84 to 89 atoms): 19 to 396 s each on 16 vCPUs (AMD EPYC).", "r²SCAN+rVV10 single point on a slab in our DFT code, with a search for lower electronic states, 2 runs (84 to 89 atoms): 89 to 290 s each on 16 vCPUs (AMD EPYC).", "optB88-vdW single point on a slab in our DFT code, with a search for lower electronic states, 2 runs (84 to 89 atoms): 42 to 189 s each on 16 vCPUs (AMD EPYC).", "RPBE single point on a slab in our DFT code, with a search for lower electronic states, 2 runs (84 to 89 atoms): 21 to 262 s each on 16 vCPUs (AMD EPYC).", "searches for saddles and their ends with a learned potential, and not DFT (89 atoms): 32 s on one shared H100.", "rev-vdW-DF2 force constants of an adsorbate by finite differences in our DFT code (89 atoms): 529 s on 16 vCPUs (AMD EPYC)."]}